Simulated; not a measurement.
{"molecule": "PtF4", "what": "The cross section and rate for the ionisation of platinum tetrafluoride by electrons, with its polarisability, in the gas", "formula": "F4Pt", "about": "Each species is calculated as one molecule in vacuum, in its lowest form found. Molecules are chosen to fill series, and some have never been made.", "series": ["The ions of MF4, in the gas", "The ions of PtX4, in the gas", "The ions of PtFₙ, in the gas"], "method": {"structure": "The lowest form found of the neutral, a triplet, from starts that the learned potential OrbMol-v2 proposed. It was relaxed in ωB97X-D3(BJ), in PySCF.", "cross_section": "The binary-encounter-Bethe (BEB) model of Kim and Rudd (Phys. Rev. A 50, 3954), a formula with no fitted constant, on the binding and kinetic energies of Hartree–Fock orbitals from PySCF 2.15.1. Those are in def2-TZVP. The level with the largest share (100%) of the orbital that ωB97X-D3(BJ)'s ion lacks is moved to ωB97M-V's vertical ionisation energy, as is any that lies above that, and the others keep Hartree–Fock's energies, which are often too deep. The rates depend strongly on those levels, so they're rougher than the peak. It's the total over all the ions that a collision gives, but leaves out excitation followed by autoionisation. Orbitals of like energies are listed together. Atoms beyond Ne have that basis uncontracted, and SBKJC core potentials, after Huo and Kim (Chem. Phys. Lett. 319, 576). Ionisation from those cores is left out.", "on_G₀W₀'s_levels": "The same sum, on ωB97X-D3(BJ)'s orbitals in that basis, with their binding energies from PySCF's G₀W₀ (density-fitted, by analytic continuation), and with no level moved. Each estimates a band of the photoelectron spectrum, without spin–orbit coupling, though beyond about 20 eV a real band often breaks up into satellites. Levels that DFT puts deeper than 40 eV only keep DFT's energies, and are marked so. A level's make-up is Löwdin's, in the free atoms' orbitals. Each spin has levels of its own, which only roughly stand for the ion's multiplets.", "dipole_and_polarisability": "ωB97M-V without its VV10 term, in PySCF, with all electrons in x2c-TZVPPall and diffuse functions. The polarisability is the electronic part alone, from the dipole in small static fields."}, "checks_against_measurements": ["On 1 measured peak cross section of a transition metal's compound, BEB on Hartree–Fock's levels is off by 0.30 Å² (2.0%), but that is too few to judge. BEB on G₀W₀'s levels is off by 9.7%.", "The rates, and the cross sections away from the peak, aren't checked.", "On 23 measured first photoelectron bands of transition metals' compounds (mostly closed shells), G₀W₀ is off by a mean of 0.25 eV (2.6%) and at most 0.7 eV, which passes the limit of 5% that was set beforehand. Their deeper levels aren't checked.", "On 16 measured polarisabilities (of hydrides, halides, three metallocenes and OsO4), ωB97M-V is off by a mean of 0.31 Å³ (3.6%), which passes the limit of 6% that was set beforehand, as do its trends. It had no case like this one, so this counts as unchecked."], "doubts": ["Some of these results are doubtful; see the notes after them."], "vertical_ionisation_energy_eV": {"ωB97M-V": 12.98, "PBE0-D3(BJ)": 12.64, "r²SCAN-D4": 12.11, "B2GP-PLYP-D3(BJ)": 12.48, "CCSD(T)": 12.81}, "Hartree–Fock_orbitals_[binding_eV,kinetic_eV,electrons]": [[15.6, 89.1, 1, "moved to the ionisation energy"], [16.3, 63.5, 1], [16.3, 90.8, 1], [17.0, 88.7, 3], [17.2, 65.2, 1], [17.3, 85.1, 2], [17.7, 88.3, 2], [18.3, 86.2, 4], [19.0, 80.1, 3], [19.2, 83.4, 1], [20.1, 85.3, 2], [20.6, 69.4, 2], [21.3, 72.0, 2], [21.8, 74.5, 1], [23.1, 77.4, 2], [23.2, 69.9, 1], [24.3, 67.6, 1], [42.9, 105.4, 4], [43.9, 108.4, 2], [44.7, 102.8, 2], [76.9, 65.0, 3], [80.6, 64.7, 2], [82.2, 64.7, 1], [128.0, 49.8, 1], [131.1, 49.3, 1], [716.6, 1013.5, 8]], "BEB_cross_section_Å²": {"15 eV": 0.0367, "20 eV": 0.516, "30 eV": 2.77, "50 eV": 5.51, "70 eV": 6.76, "100 eV": 7.44, "200 eV": 7.07, "500 eV": 4.8, "1000 eV": 3.09}, "its_peak": {"eV": 123, "Å²": 7.54}, "BEB_rate_coefficient_for_Maxwellian_electrons_m³_per_s": {"kT = 2 eV": {"value": 1e-17, "with_the_methods'_highest_and_lowest_ionisation_energies": [1e-17, 1.3e-17]}, "kT = 3 eV": {"value": 2e-16, "with_the_methods'_highest_and_lowest_ionisation_energies": [2e-16, 2.2e-16]}, "kT = 5 eV": {"value": 2.7e-15, "with_the_methods'_highest_and_lowest_ionisation_energies": [2.7e-15, 2.9e-15]}, "kT = 10 eV": {"value": 2.6e-14, "with_the_methods'_highest_and_lowest_ionisation_energies": [2.6e-14, 2.7e-14]}}, "on_G₀W₀'s_levels": {"G₀W₀_levels_[binding_eV,kinetic_eV,electrons,make-up]": [[12.5, 89.9, 1, "56% F 2p, 43% Pt 5d"], [13.1, 91.1, 1, "62% F 2p, 37% Pt 5d"], [13.4, 93.1, 1, "64% F 2p, 35% Pt 5d"], [13.6, 60.0, 1, "69% Pt 5d"], [14.2, 61.4, 1, "67% Pt 5d"], [14.2, 92.1, 2, "76% F 2p, 22% Pt 5d"], [14.5, 84.6, 1, "99% F 2p"], [15.3, 89.0, 4, "99% F 2p"], [15.5, 88.4, 2, "98% F 2p"], [15.8, 79.3, 1, "98% F 2p"], [16.3, 83.2, 1, "98% F 2p"], [16.9, 67.5, 1, "56% Pt 5d, 44% F 2p"], [17.0, 87.1, 4, "98% F 2p"], [17.1, 71.2, 1, "66% F 2p, 34% Pt 5d"], [17.4, 67.2, 1, "62% Pt 5d, 38% F 2p"], [18.2, 66.2, 1, "61% F 2p, 39% Pt 5d"], [18.5, 77.3, 2, "66% F 2p, 25% Pt 5d"], [18.8, 69.8, 1, "54% Pt 5d, 46% F 2p"], [19.6, 65.4, 1, "59% Pt 5d, 40% F 2p"], [19.9, 79.7, 1, "62% F 2p, 29% Pt 5d"], [20.3, 79.7, 1, "61% F 2p, 30% Pt 5d"], [36.3, 107.3, 3, "95% F 2s"], [37.0, 106.9, 2, "92% F 2s"], [37.8, 106.9, 2, "92% F 2s"], [38.5, 104.3, 1, "85% F 2s"], [68.7, 65.1, 3, "100% Pt 5p", "DFT's"], [69.7, 64.9, 2, "98% Pt 5p", "DFT's"], [71.2, 64.8, 1, "98% Pt 5p", "DFT's"], [115.5, 50.5, 2, "99% Pt 5s", "DFT's"], [675.0, 1012.9, 8, "100% F 1s", "DFT's"]], "BEB_cross_section_Å²": {"15 eV": 0.185, "20 eV": 1.61, "30 eV": 4.65, "50 eV": 7.83, "70 eV": 9.14, "100 eV": 9.75, "200 eV": 8.92, "500 eV": 5.91, "1000 eV": 3.76}, "its_peak": {"eV": 110, "Å²": 9.78}, "BEB_rate_coefficient_for_Maxwellian_electrons_m³_per_s": {"kT = 2 eV": 3.8e-17, "kT = 3 eV": 5.6e-16, "kT = 5 eV": 5.9e-15, "kT = 10 eV": 4.4e-14}, "agreement": "Its first level, at 12.52 eV, is 2% below ωB97M-V's vertical ionisation energy without its spin–orbit shift. Its peak is 30% above that on Hartree–Fock's levels, and its rate at kT = 3 eV is 184% above theirs."}, "in_ωB97M-V": {"dipole_moment_D": 0.0, "mean_polarisability_Å³": 6.58}, "atoms_in_ωB97X-D3(BJ)_Å": "Pt 0.000 0.000 0.000; F -1.402 0.832 -0.799; F -0.172 1.130 1.479; F 1.402 -0.833 0.799; F 0.172 -1.130 -1.479", "notes_on_the_results": {"doubts": ["CCSD(T) is unsure, since its triples move it by 0.63 eV for the vertical ionisation energy."]}, "run_times": ["ωB97X-D3(BJ) relaxations of a neutral species, with its vibrations, and its single points in four functionals and with spin–orbit coupling, and its ions at that structure, its Hartree–Fock orbitals and its dipole in small fields, in PySCF (5 atoms): 1,239 s on 4 vCPUs (AMD EPYC).", "ωB97X-D3(BJ) single points of a neutral and its cation, with the neutral's Hartree–Fock orbitals and G0W0 levels, in PySCF (5 atoms): 50 s on 4 vCPUs (AMD EPYC)."]}